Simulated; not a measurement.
{"formula": "WMoNiB2", "space_group": "Imm2", "property": "surface energy and work function", "of": {"face": "(0 1 1)", "terminations": ["half a plane of Ni, with WB at 1.14 Å beneath it as cut", "half a plane of Ni, with MoB at 1.14 Å beneath it as cut"]}, "method": {"name": "r²SCAN on a slab", "program": "dft", "known_error": "In our r²SCAN tests, work functions were 0.2 eV too low on average and up to 0.7 (37 faces of 16 crystals), and five elements' mean surface energies within 21% of measurement; compounds' are untested."}, "notes": ["The slab has no spin, so any moment that Ni would take up at the face is left out.", "The surface stress is rough: in our test on one face of a metal, it went from 0.8 to 1.9 N/m with the mesh and the thickness.", "The cut leaves half of one plane on each side, and a face that ends in a whole plane can have very different values.", "The cut breaks 15.0 Mo–Ni (2.65 to 2.68 Å), 15.0 Ni–B (2.08 Å), 15.0 W–Mo (2.86 Å), 15.0 W–Ni (2.65 to 2.68 Å), 7.5 Mo–B (2.51 Å) and 7.5 W–B (2.51 Å) bonds per nm², for the two new faces together.", "The slab's two sides differ, so its energy and stress are their means, and any pair of numbers is in the order of the terminations.", "The slab is bare and stoichiometric. A learned potential (PET-OMat) chose its cut and starting positions, from which r²SCAN relaxed it, with its middle held. A reconstruction may have been missed, and no other thickness was tried.", "The values leave out spin–orbit coupling."], "structure": {"cell": {"a": 3.183, "b": 4.542, "c": 7.07}, "sites": [["W", "2a", 0, 0, 0], ["Mo", "2a", 0, 0, 0.4003], ["Ni", "2b", 0, 0.5, 0.2002], ["B", "4d", 0, 0.2965, 0.7]], "relaxed_in": "r²SCAN", "starting_structure": "a calculated one from the Open Quantum Materials Database", "slab": {"atoms": 40, "thickness_A": 15.3, "surface_cell": {"a": 3.18, "b": 8.4, "gamma": 90.0}}}, "values": {"mean_surface_energy_J_per_m2": 3.57, "work_function_eV": [4.71, 4.56], "mean_tensile_surface_stress_averaged_over_directions_N_per_m": 4.1, "outer_atoms_move_out_from_slab_middle_A": [{"Ni": -0.08}, {"Ni": -0.09}]}, "ground_state": {"method": "r²SCAN", "program": "dft", "energy_above_hull_meV_per_atom": 0, "magnetic_order": "none"}, "notes_on_the_results": {"notes": ["Another cut of this face gives 3.56 J/m², as the mean of its two sides."]}, "run_times": {"this_property": ["The learned potential PET-OMat, first guess at the structure, which DFT may not use (5 atoms): 7 s on 4 vCPUs (AMD EPYC).", "The learned potential PET-OMat, screening and relaxations of candidate slabs, 3 runs (at most 112 atoms): from 29 s (1 face) to 1.7 min (12 faces) on 16 vCPUs, summing to 2.8 min.", "r²SCAN relaxation in a fixed cell, 5 runs (cell with vacuum): from 19 s (20 atoms, 96 k-points, 5 steps) to 67 s (30 atoms, 63 k-points, 7 steps) on 16 vCPUs (AMD EPYC), summing to 3.1 min.", "r²SCAN single point, 7 runs: from 9 s (5 atoms, 17×17×17 k-mesh) to 68 s (30 atoms, 130 k-points, cell with vacuum) on 16 vCPUs (AMD EPYC), summing to 4.0 min.", "r²SCAN single point, 2 runs (5 atoms): 65 s (3,876 k-points) and 72 s (4,030 k-points) on 4 vCPUs (AMD EPYC).", "Together these used 2.8 vCPU-hours.", "These runs were for 5 cuts of its faces together."]}}